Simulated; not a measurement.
{"formula": "IrSn2", "space_group": "Fm-3m", "property": "relaxed structure and ground state", "method": {"name": "vdW-DF2", "program": "VASP 6.6.1", "in_general": "The crystal is relaxed with density functional theory in VASP, a plane-wave PAW code, using vdW-DF2, a nonlocal van der Waals functional, with spin. DFT starts from a learned potential's guess (PET-MAD or PET-OMat) where that lies near the starting structure, and from the starting structure too where the guess goes far. A few collinear magnetic orders are tried wherever a moment survives, and the relaxation keeps the starting symmetry unless such an order lowers it. All this is at 0 K, for perfectly ordered crystals, without zero-point energy, spin–orbit coupling or a Hubbard U. VASP gives the energies, forces and stresses, and our own optimiser moves the atoms and the cell, with the stress corrected for the finite cutoff."}, "structure": {"cell": {"a": 6.67}, "sites": [["Ir", "4a", 0, 0, 0], ["Sn", "8c", 0.25, 0.25, 0.25]], "relaxed_in": "vdW-DF2", "starting_structure": "a measured one from the Crystallography Open Database", "before_relaxation": {"space_group": "Fm-3m", "cell": {"a": 6.338}, "sites": [["Ir", "4a", 0, 0, 0], ["Sn", "8c", 0.25, 0.25, 0.25]]}}, "values": {"volume_Å3_per_atom": 24.73, "density_g_per_cm3": 9.61, "formation_energy_eV_per_atom": -0.136, "band_gap_eV": 0.0, "magnetic_order": "none"}, "measured": ["Measured at an unlisted temperature: a = 6.338 Å (Wyckoff, Crystal Structures, volume 1, 1963; COD 9009019). The relaxed volume is 16.6% larger."], "notes_on_the_results": {"notes": ["Relaxed IrSn₂: space group Fm-3m, 3 atoms in the primitive cell, 24.73 Å³ per atom, 9.61 g/cm³", "Neighbours: Ir has 8 Sn at 2.89 Å [cube]. Sn has 4 Ir at 2.89 Å and 6 Sn at 3.34 Å.", "Formation energy: −0.136 eV per atom, from fcc Ir (space group Fm-3m) and grey Sn (space group Fd-3m).", "Magnetism: no moments. No lower state came from starting with parallel spins.", "Band gap (vdW-DF2): none, so it is a metal. The density of states at the Fermi level, averaged over about 0.1 eV, is 0.48 per eV per atom."]}, "run_times": {"this_calculation": ["VASP, vdW-DF2 single point, 3 runs (3 atoms, light settings): from 15 s (4×4×4 k-mesh, spin-polarised) to 46 s (7×7×7 k-mesh, spin-polarised) on 16 vCPUs, summing to 80 s.", "The learned potential PET-OMat, finite-difference Hessian to precondition DFT's relaxation, 2 runs (3 atoms): 8 to 9 s each on 4 vCPUs (Intel Xeon).", "VASP, vdW-DF2 relaxation, 2 runs (3 atoms): 68 s (7×7×7 k-mesh, 4 steps) and 80 s (11×11×11 k-mesh, 3 steps) on 16 vCPUs.", "VASP, vdW-DF2 single point with band energies (3 atoms, 9×9×9 k-mesh, bands at 68 k-points): 52 s on 16 vCPUs (Intel Xeon).", "Together these used 76 vCPU-minutes."]}}